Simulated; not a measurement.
{"formula": "Zn2PdO4", "space_group": "Imma", "property": "Seebeck coefficient against doping and temperature", "of": {"carriers": "electrons"}, "method": {"name": "Boltzmann equation at a constant relaxation time, on HSE06's bands with spin–orbit coupling, as our own script fitted them to its levels and r²SCAN's", "program": "The DFT code and BoltzTraP2 26.3.1", "known_error": "In our tests on 16 doped crystals with gaps under 1 eV in r²SCAN, it missed 66 measured coefficients by 20 μV/K in the median, and nine in ten by under 70."}, "notes": ["BoltzTraP2 interpolated the bands from 199 k-points that symmetry leaves distinct, and misses further points near the edges by about 3 meV.", "Each mass is that of one parabolic band with as many electrons and the same conductivity or Seebeck coefficient.", "The values without an axis are for grains of all orientations side by side.", "While one sign of carrier conducts, the coefficient depends on how the relaxation time changes with energy, and not on its length. The second set of values has scattering in proportion to the density of states, which in doped crystals missed measurements by more, nearly always falling short, and sometimes had the wrong sign.", "Doping only moves the Fermi level in the static crystal's bands, which is crude at 10²¹ per cm³. Phonon drag and polarons are left out, and whether the crystal can be so doped or so heated isn't calculated.", "The remaining notes are on the crystal's structure and ground state.", "The gap of an oxide of Zn, Cd, In or tetravalent Sn in r²SCAN is often half the real one."], "caution": "Some of these results are doubtful; see the notes after them.", "values": {"net_doping_per_cm3": [1e+18, 1e+19, 1e+20, 1e+21], "seebeck_coefficient_microvolt_per_K": {"300 K": [-405, -218, -115, -62], "600 K": [-571, -379, -222, -111], "900 K": [-679, -482, -299, -147]}, "seebeck_coefficient_with_scattering_by_density_of_states_microvolt_per_K": {"300 K": [-342, -156, -1, -21], "600 K": [-442, -247, -74, -25], "900 K": [-524, -327, -143, -40]}, "seebeck_coefficient_by_axis_microvolt_per_K": {"a": {"300 K": [-405, -218, -116, -68], "600 K": [-577, -385, -231, -122], "900 K": [-692, -495, -312, -160]}, "b": {"300 K": [-406, -221, -127, -65], "600 K": [-587, -395, -238, -116], "900 K": [-693, -496, -311, -152]}, "c": {"300 K": [-404, -216, -103, -49], "600 K": [-552, -359, -200, -88], "900 K": [-650, -453, -269, -122]}}, "conductivity_over_relaxation_time_1e18_per_ohm_m_s": {"300 K": [0.059, 0.58, 5.1, 36], "600 K": [0.049, 0.48, 4.4, 33], "900 K": [0.039, 0.39, 3.7, 30]}, "conductivity_over_relaxation_time_by_axis_1e18_per_ohm_m_s": {"a": {"300 K": [0.062, 0.61, 5.3, 40], "600 K": [0.052, 0.51, 4.7, 39], "900 K": [0.044, 0.43, 4.2, 36]}, "b": {"300 K": [0.048, 0.48, 4.5, 36], "600 K": [0.043, 0.43, 4.1, 34], "900 K": [0.037, 0.37, 3.6, 31]}, "c": {"300 K": [0.067, 0.66, 5.6, 31], "600 K": [0.052, 0.51, 4.4, 27], "900 K": [0.037, 0.37, 3.4, 23]}}, "undoped_seebeck_coefficient_microvolt_per_K": {"900 K": -427}, "undoped_seebeck_coefficient_with_scattering_by_density_of_states_microvolt_per_K": {"900 K": -720}, "undoped_seebeck_coefficient_by_axis_microvolt_per_K": {"a": {"900 K": -101}, "b": {"900 K": -786}, "c": {"900 K": -651}}, "undoped_conductivity_over_relaxation_time_1e18_per_ohm_m_s": {"900 K": 0.00056}, "undoped_conductivity_over_relaxation_time_by_axis_1e18_per_ohm_m_s": {"a": {"900 K": 0.00079}, "b": {"900 K": 0.00043}, "c": {"900 K": 0.00046}}, "undoped_carriers_of_each_sign_per_cm3": {"900 K": 1e+16}, "fermi_level_above_the_conduction_band_bottom_eV": {"300 K": [-0.05, 0.01, 0.13, 0.29], "600 K": [-0.18, -0.06, 0.08, 0.27], "900 K": [-0.36, -0.18, 0.01, 0.24]}, "conductivity_mass_in_electron_masses": {"300 K": [0.48, 0.48, 0.55, 0.79], "600 K": [0.58, 0.58, 0.64, 0.84], "900 K": [0.72, 0.72, 0.76, 0.93]}, "seebeck_mass_in_electron_masses": {"300 K": [0.5, 0.52, 0.92, 2.1], "600 K": [0.91, 0.95, 1.3, 2.0], "900 K": [1.4, 1.4, 1.6, 2.0]}, "highest_power_factor_over_relaxation_time_1e10_W_per_m_K2_s": {"300 K": 14, "600 K": 41, "900 K": 66}, "doping_at_that_power_factor_per_cm3": {"300 K": 7e+20, "600 K": 9e+20, "900 K": 1e+21}, "seebeck_coefficient_at_that_power_factor_microvolt_per_K": {"300 K": -73, "600 K": -117, "900 K": -147}, "with_a_coefficient_of_at_least_100_microvolt_per_K": {"highest_power_factor_over_relaxation_time_1e10_W_per_m_K2_s": {"300 K": 11}, "doping_at_that_power_factor_per_cm3": {"300 K": 3e+20}, "seebeck_coefficient_at_that_power_factor_microvolt_per_K": {"300 K": -100}}, "gap_of_these_bands_eV": 1.53}, "structure": {"cell": {"a": 5.881, "b": 6.044, "c": 8.653}, "sites": [["Zn", "4c", 0.25, 0.25, 0.25], ["Zn", "4e", 0, 0.25, 0.6475], ["Pd", "4a", 0, 0, 0], ["O", "8h", 0, 0.0176, 0.2315], ["O", "8i", 0.2284, 0.25, -0.0008]], "relaxed_in": "r²SCAN", "starting_structure": "a guess, made by putting other elements into another crystal's structure, and relaxing or resizing it with learned potentials"}, "ground_state": {"method": "r²SCAN", "program": "dft", "energy_above_hull_meV_per_atom": 19, "magnetic_order": "none"}, "notes_on_the_results": {"notes": ["The bands are r²SCAN's, corrected by a fit to HSE06's own levels at 38 k-points. Near the edges the fit misses a point that is left out of it by about 2 meV, on average.", "The bands have a gap of 1.53 eV, against a gap of 0.25 eV in r²SCAN with spin–orbit coupling.", "Within 0.3 eV of their bottom, the conduction bands have minima at the zone-boundary point k = (0, 0, 1) (one valley) and at a point near k = (0.5, 0.43, 0) (4 valleys, 0.14 eV higher). Here k is in the reciprocal axes of the conventional cell. Valleys with a barrier of under 15 meV between them count as one.", "The undoped values hang on the gap, and the coefficient above all on the assumption that electrons and holes have the same relaxation time. At 900 K they hold only for a perfect crystal, since a real one's defects can outnumber so few carriers. At 300 and 600 K the gap is too wide for the sums to give them.", "The highest power factor is sought among the dopings of 10¹⁷ to 10²¹ per cm³ that give the coefficient the carriers' own sign, and leave the Fermi level within 0.5 eV of the gap. At 900 K it is still rising at one of those limits. At 300 K its coefficient is under 100 μV/K in size, so the carriers' own conduction of heat would leave a poor thermoelectric.", "The remaining notes are on the crystal's structure and ground state.", "The crystal lies 19 meV per atom above another structure of this formula, one from Alexandria in space group P4_122."]}, "run_times": {"this_property": ["r²SCAN+SOC single point with band energies, 5 runs (14 atoms, 5×5×5 k-mesh): from 11 s (bands at 8 k-points) to 23 s (bands at 84 k-points) on 16 vCPUs (AMD EPYC), summing to 93 s.", "Gaussian-process model of a hybrid's correction to the bands, 3 runs: 1 to 2 s each on 4 vCPUs (AMD EPYC), summing to 5 s.", "HSE06+SOC single point with band energies, 2 runs (14 atoms, 3×3×3 k-mesh, light settings): 71 s (bands at 12 k-points) and 88 s (bands at 18 k-points) on 16 vCPUs (AMD EPYC).", "BoltzTraP2, band interpolation and Boltzmann transport (14 atoms, 7 bands, 199 irreducible k-points): 7 s on 4 vCPUs (AMD EPYC).", "BoltzTraP2, band interpolation and search for valleys (14 atoms, 7 bands, 199 irreducible k-points): 4 s on 4 vCPUs (AMD EPYC).", "Together these used 68 vCPU-minutes."]}}